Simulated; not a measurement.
{"formula": "Ti12PtAl3", "space_group": "P4/mmm", "property": "magnetic ground state among collinear orders", "method": {"name": "r²SCAN", "program": "dft", "known_error": "On metals with no moment on V to Ni or in an f shell in our tests, it told rightly whether a magnet has a net moment or is an antiferromagnet in 4 of 7, gave moments to 7 of 18 that have no magnetic order, and made weak magnets' moments several times too large. Its competing phases and elements may have used any of our builds. Put on one zero, their energies agreed within 0.13 meV per atom in nine of ten, but about one magnetic run in fifty ended in another state."}, "notes": ["The moments are spins alone, and a site's is that within a sphere whose radius is about 0.4 of its atom's shortest bond.", "A label such as Ti3 counts that element's sites, in the structure's order.", "The values with spin–orbit coupling rest on a further run, with no atom moved and the spins started along c. All the others leave it out."], "caution": "Some of these results are doubtful; see the notes after them.", "structure": {"cell": {"a": 4.001, "c": 16.419}, "sites": [["Ti", "1a", 0, 0, 0], ["Ti", "1b", 0, 0, 0.5], ["Ti", "2g", 0, 0, 0.2484], ["Ti", "4i", 0, 0.5, 0.1253], ["Ti", "4i", 0, 0.5, 0.3758], ["Pt", "1c", 0.5, 0.5, 0], ["Al", "1d", 0.5, 0.5, 0.5], ["Al", "2h", 0.5, 0.5, 0.2489]], "relaxed_in": "r²SCAN", "starting_structure": "a calculated one from the Alexandria database"}, "values": {"magnetic_order": "antiferromagnetic", "kind_of_order_is_decided_in_this_method": false, "net_moment_μB_per_formula_unit": 0.0, "site_moments_μB": {"Ti3": [0.12, -0.12], "Ti4": [0.29, -0.29], "Ti5": [0.31, -0.31]}, "with_spin_orbit": {"sizes_of_spin_moments_μB": {"Ti": {"from": 0.0, "to": 0.3}}}, "without_it_on_the_same_k_points": {"sizes_of_spin_moments_μB": {"Ti": {"from": 0.0, "to": 0.3}}}, "list_of_orders": [{"order": "the ground state's order (spins opposed in none of the Ti4–Ti4 pairs at 2.83 Å and all of the Ti5–Ti5 pairs at 4.06 Å)", "energy_meV_per_magnetic_atom": -1.3}, {"order": "spins opposed in all of the Ti4–Ti4 pairs at 2.83 Å and all of the Ti5–Ti5 pairs at 4.06 Å", "energy_meV_per_magnetic_atom": -1.3}, {"order": "spins opposed in all of the Ti4–Ti4 pairs at 2.83 Å and none of the Ti5–Ti5 pairs at 4.06 Å", "energy_meV_per_magnetic_atom": -0.9}, {"order": "no moments", "energy_meV_per_magnetic_atom": 0}]}, "ground_state": {"method": "r²SCAN", "program": "dft", "energy_above_hull_meV_per_atom": 66}, "notes_on_the_results": {"notes": ["By their coarse meshes of k-points, the list's energies can be several meV off.", "The magnetic order is undecided, since the lowest states are too close to rank with confidence. The values are for one of them. Spins are parallel out to 4.00 Å, and opposed in all of the Ti5–Ti5 pairs at 4.08 Å and in all of the Ti4–Ti5 pairs at 4.11 Å. The spins form alternating (001) layers, 4.1 Å apart. DFT often gives a metal weak moments that the real one lacks, so this one's may not be real.", "This is the lowest state found from 13 collinear starts. The list's distances and energies, per magnetic atom, are from rougher runs with fewer k-points, on the structure relaxed from parallel spins. With the two compared states relaxed and with the full k-points, this state lies 1.6 meV per magnetic atom below the state without moments. The atoms that count as magnetic here are 2/3 of the Ti."]}}